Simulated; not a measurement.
{"formula": "B", "space_group": "Pnnm", "property": "electronic permittivity and Born charges", "method": {"name": "HSE06 perturbation theory, with the ions held, on the structure from r²SCAN", "program": "dft", "known_error": "In our tests of HSE06 on 19 crystals without moments, the electronic permittivity was typically 2% from the measured one, and at worst 35% too low."}, "notes": ["The indices and the reflectance, at normal incidence, hold well below the gap and above the vibrations, and the polarisability is by Clausius and Mossotti's relation. A single permittivity is a mean over directions, and the single index and the reflectance follow from the mean electronic permittivity. The principal indices are listed lowest first, and the birefringence is their spread.", "Tensors have x along a and y in the plane of a and b, and a Born tensor is that of the atom at its site's listed position, with a row for each direction of the field. An element's sites are numbered in the structure's order.", "The structure's stability wasn't tested in HSE06.", "The remaining notes are on the crystal's structure and ground state.", "A real form can lie above another if it is made at high pressure or temperature. DFT can also misrank two forms, as r²SCAN puts rutile above anatase, and hcp Co above bcc.", "The gap in r²SCAN is typically 20 to 30% too narrow, by our tests."], "caution": "The crystal's structure or ground state is in some doubt; see the notes after the results.", "structure": {"cell": {"a": 5.031, "b": 5.6, "c": 6.935}, "sites": [["B", "4g", 0.1479, 0.2292, 0], ["B", "4g", 0.3302, 0.9807, 0], ["B", "4g", 0.3357, 0.4924, 0], ["B", "8h", 0.1531, 0.4072, 0.2081], ["B", "8h", 0.1606, 0.7192, 0.1253]], "relaxed_in": "r²SCAN", "starting_structure": "a calculated one from the Materials Project"}, "values": {"electronic_permittivity": 10.1, "refractive_index": 3.19, "principal_refractive_indices": [2.871, 3.025, 3.612], "birefringence": 0.741, "reflectance_below_the_gap": 0.273, "electronic_polarisability_Å3_per_formula_unit": 1.25, "electronic_permittivity_tensor": [[8.24, 0, 0], [0, 9.15, 0], [0, 0, 13.0]], "born_charges_e": [{"site": "B1", "mean": -0.41, "tensor": [[-0.28, -0.36, 0], [-0.29, -0.09, 0], [0, 0, -0.86]]}, {"site": "B2", "mean": 1.22, "tensor": [[0.38, 0.59, 0], [0.87, 1.02, 0], [0, 0, 2.27]]}, {"site": "B3", "mean": -0.17, "tensor": [[0.1, 0.06, 0], [0.01, -0.23, 0], [0, 0, -0.37]]}, {"site": "B4", "mean": 0.05, "tensor": [[0.13, -0.04, 0.18], [0.06, -0.01, -0.15], [0.73, -0.81, 0.04]]}, {"site": "B5", "mean": -0.38, "tensor": [[-0.23, -0.11, 0.26], [-0.13, -0.34, 0.46], [0.12, 0.31, -0.56]]}]}, "measured": ["Measured on B (beta-rhombohedral, R-3m): electronic permittivity 8.4 (polycrystal, short-wavelength side of the 21 um absorption band).", "Measured on B (phase not stated): refractive index 3.4.", "Measured on B (β-B, R-3m): refractive index 3.2 (at 1000 nm)."], "ground_state": {"method": "r²SCAN", "program": "dft", "energy_above_hull_meV_per_atom": 29, "magnetic_order": "none"}, "notes_on_the_results": {"notes": ["The remaining notes are on the crystal's structure and ground state.", "Another structure of this formula, a measured one (COD 9017847) in space group R-3m, lies 29 meV per atom below the crystal."]}, "run_times": {"this_property": ["HSE06 single point (28 atoms, 24 k-points): 25 s on 16 vCPUs (AMD EPYC).", "HSE06 DFPT permittivity and Born charges with their ground state (28 atoms, 24 k-points, 288-point k-mesh for the field's response in a reduced basis, 18-point k-mesh for the exact exchange in that response): 15 min on 16 vCPUs (AMD EPYC).", "Together these used 4.2 vCPU-hours."]}}